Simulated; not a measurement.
{"formula": "C17H12O4", "space_group": "P-1", "property": "band gap", "method": {"name": "HSE06, without phonons or spin–orbit coupling, but for the values that name the coupling", "program": "dft", "known_error": ""}, "notes": ["HSE06's band edges were sought on its k-mesh, at points where the ground state's bands lie at or near their edges, and where its own levels pointed to a narrower gap. So a place that symmetry doesn't fix is usually taken from those bands, and is only rough.", "Coordinates of k are in the reciprocal axes of the conventional cell."], "structure": {"cell": {"a": 7.283, "b": 9.642, "c": 11.284, "alpha": 63.88, "beta": 77.18, "gamma": 63.06}, "sites": [["C", "2i", 0.1018, 0.3777, 0.3737], ["C", "2i", 0.106, 0.272, 0.5063], ["C", "2i", 0.2377, 0.4569, 0.323], ["C", "2i", 0.2404, 0.2504, 0.5902], ["C", "2i", 0.2415, 0.1452, 0.7316], ["C", "2i", 0.2442, 0.1542, 0.9365], ["C", "2i", 0.2506, 0.9, 0.9288], ["C", "2i", 0.253, 0.984, 0.7869], ["C", "2i", 0.247, 0.9921, 1.0034], ["C", "2i", 0.2468, 0.2447, 0.0053], ["C", "2i", 0.2518, 0.9183, 0.1416], ["C", "2i", 0.2493, 0.1676, 0.1423], ["C", "2i", 0.2518, 0.0061, 0.2104], ["C", "2i", 0.2565, 0.4133, 0.9378], ["C", "2i", 0.2822, 0.8842, 0.7086], ["C", "2i", 0.3738, 0.434, 0.4059], ["C", "2i", 0.3719, 0.3345, 0.5395], ["H", "2i", 0.0002, 0.7894, 0.4537], ["H", "2i", 0.0101, 0.5991, 0.6897], ["H", "2i", 0.14, 0.8745, 0.7046], ["H", "2i", 0.2381, 0.5361, 0.2188], ["H", "2i", 0.2389, 0.5931, 0.9798], ["H", "2i", 0.2528, 0.2354, 0.1963], ["H", "2i", 0.2574, 0.7913, 0.1908], ["H", "2i", 0.2562, 0.9503, 0.3173], ["H", "2i", 0.3377, 0.9378, 0.6081], ["H", "2i", 0.3927, 0.7547, 0.7572], ["H", "2i", 0.4835, 0.4915, 0.3649], ["H", "2i", 0.4724, 0.32, 0.6057], ["O", "2i", 0.2205, 0.4851, 0.0224], ["O", "2i", 0.2368, 0.2285, 0.8035], ["O", "2i", 0.2564, 0.7544, 0.9872], ["O", "2i", 0.2953, 0.4774, 0.8209]], "relaxed_in": "r²SCAN+rVV10", "starting_structure": "a measured one from the Crystallography Open Database"}, "values": {"band_gap_eV": 3.47, "gap_type": "indirect", "valence_top_at": "zone-boundary point k = (0.5, 0.5, 0.5)", "conduction_bottom_at": "near k = (−0.03, 0.29, 0.53)", "least_direct_gap_eV": 3.54, "least_direct_gap_at": "near k = (0.28, 0.28, 0.47)", "band_gap_with_spin_orbit_eV": 3.47}, "ground_state": {"method": "r²SCAN+rVV10", "program": "dft", "energy_above_hull_meV_per_atom": 208, "band_gap_eV": 2.78, "magnetic_order": "none"}, "notes_on_the_results": {"notes": ["Spin–orbit coupling doesn't change the gap in r²SCAN on this structure, and so is taken not to change HSE06's.", "The remaining notes are on the crystal's structure and ground state.", "Its volume ends 6% smaller than in the measured structure from which it began. The calculation leaves out thermal and zero-point expansion."]}, "run_times": {"this_property": ["HSE06 single point with band energies (66 atoms, 18 k-points, bands at 8 k-points): 31 s on 32 vCPUs (AMD EPYC).", "r²SCAN single point, 2 runs (66 atoms): 11 s (18 k-points) and 26 s (60 k-points) on 16 vCPUs (Intel Xeon).", "r²SCAN single point with band energies, 3 runs (66 atoms, 18 k-points): from 19 s (bands at 30 k-points) to 46 s (bands at 86 k-points) on 16 vCPUs (Intel Xeon), summing to 87 s.", "r²SCAN+SOC single point with band energies (66 atoms, 18 k-points, with a search for the band edges over many further k-points): 37 s on 16 vCPUs (Intel Xeon).", "Together these used 59 vCPU-minutes.", "Of these, the runs added for a study of the band edges with spin–orbit coupling (methods run: r²SCAN, r²SCAN+SOC) used 43 vCPU-minutes.", "A calculation may also rest on runs that weren't added for it."]}}